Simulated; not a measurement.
{"formula": "SiH2Br2", "space_group": "Fdd2", "property": "effective masses", "method": {"name": "r²SCAN+rVV10 without spin–orbit coupling or phonons, as the bare bands' conductivity masses, averaged over each edge's carriers at 300 K", "program": "The DFT code and BoltzTraP2 26.3.1", "known_error": "We have no test on crystals of molecules, whose masses depend strongly on the functional, and whose real carriers often hop as small polarons."}, "notes": ["A carrier's mass is the harmonic mean over directions.", "The distance to the next band is the least at one k-point, among the states within 0.1 eV of the edge.", "Coordinates of k are in the reciprocal axes of the conventional cell.", "The remaining notes are on the crystal's structure and ground state.", "In a crystal of molecules, the gap in r²SCAN+rVV10 was typically 35 to 45% narrower than by G₀W₀ in our tests."], "caution": "The crystal's structure or ground state is in some doubt; see the notes after the results.", "structure": {"cell": {"a": 13.23, "b": 15.356, "c": 4.506}, "sites": [["Si", "8a", 0, 0, 0], ["H", "16b", 0.01, 0.0806, 0.8262], ["Br", "16b", 0.1127, 0.2373, 0.5308]], "relaxed_in": "r²SCAN+rVV10", "starting_structure": "a calculated one, made by putting other elements into a structure from the Materials Project or the Crystallography Open Database and relaxing it with the learned potential PET-OMat"}, "values": {"electron_mass_mₑ": 0.64, "electron_masses_by_direction_mₑ": {"along c": 0.44, "along a": 0.67, "along b": 1.1}, "electron_density_of_states_mass_mₑ": 1.1, "effective_density_of_conduction_states_at_300_K_per_cm3": 2.7e+19, "conduction_bottom_at": "near k = (0.53, 0, 0)", "distance_to_the_next_conduction_band_eV": 0.15, "hole_mass_mₑ": 2.9, "hole_masses_by_direction_mₑ": {"along c": 2.1, "along b": 3.4, "along a": 3.7}, "hole_density_of_states_mass_mₑ": 4.2, "effective_density_of_valence_states_at_300_K_per_cm3": 2.2e+20, "valence_top_at": "Γ", "distance_to_the_next_valence_band_eV": 0.0}, "ground_state": {"method": "r²SCAN+rVV10", "program": "dft", "energy_above_hull_meV_per_atom": 13, "magnetic_order": "none"}, "notes_on_the_results": {"notes": ["The remaining notes are on the crystal's structure and ground state.", "The crystal's relaxation moved far from the starting structure.", "The crystal lies 13 meV per atom above another structure of this formula, one from our own calculations in space group Ama2."]}, "run_times": {"this_property": ["r²SCAN+rVV10 single point with band energies, 2 runs (10 atoms, 45 k-points): 13 s (bands at 1 k-point) and 15 s (bands at 48 k-points) on 4 vCPUs (Intel Xeon).", "r²SCAN+rVV10 single point with band energies, 5 runs (10 atoms, 45 k-points): from 11 s (bands at 146 k-points) to 16 s (bands at 251 k-points) on 16 vCPUs (Intel Xeon), summing to 67 s.", "BoltzTraP2, band interpolation and Boltzmann transport (10 atoms, 6 bands, 685 irreducible k-points): 18 s on 4 vCPUs (Intel Xeon).", "Together these used 21 vCPU-minutes."]}}